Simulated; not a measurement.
{"formula": "C6H5N3O2", "space_group": "P2_12_12_1", "property": "electric field gradients and quadrupole couplings", "method": {"name": "r²SCAN+rVV10", "program": "dft", "known_error": "In our tests on 74 crystals, 83 quadrupole couplings of various elements lay typically 10% from the measured ones, and within 25% four times in five, though small ones can be far off."}, "notes": ["The gradients are for atoms at rest. Vzz is the tensor's principal value of largest size. A coupling is the size of eQVzz/h, for the isotope's tabulated quadrupole moment Q (Stone, IAEA, INDC(NDS)-0833, 2021). A site's number counts its element's sites in the structure's order.", "Our tests had no ²H, and no ¹⁴N in a molecule. Where water or a CH₃, NH₃ or NH₄ group turns, a measured coupling is an average, and can be far smaller.", "The remaining notes are on the crystal's structure and ground state.", "In a crystal of molecules, the gap in r²SCAN+rVV10 was typically 35 to 45% narrower than by G₀W₀ in our tests."], "caution": "Some of these results are doubtful; see the notes after them.", "values": {"sites": {"C1": {"Vzz_1e21_V_per_m2": 2.78, "asymmetry": 0.94}, "C2": {"Vzz_1e21_V_per_m2": -2.66, "asymmetry": 0.81}, "C3": {"Vzz_1e21_V_per_m2": 3.52, "asymmetry": 0.73}, "C4": {"Vzz_1e21_V_per_m2": 1.72, "asymmetry": 0.61}, "C5": {"Vzz_1e21_V_per_m2": 1.94, "asymmetry": 0.93}, "C6": {"Vzz_1e21_V_per_m2": -2.9, "asymmetry": 0.54}, "H1": {"Vzz_1e21_V_per_m2": 2.96, "asymmetry": 0.11, "isotope": "2H", "quadrupole_coupling_size_MHz": 0.204, "highest_NQR_line_MHz": 0.159}, "H2": {"Vzz_1e21_V_per_m2": 2.96, "asymmetry": 0.06, "isotope": "2H", "quadrupole_coupling_size_MHz": 0.205, "highest_NQR_line_MHz": 0.157}, "H3": {"Vzz_1e21_V_per_m2": 3.03, "asymmetry": 0.08, "isotope": "2H", "quadrupole_coupling_size_MHz": 0.21, "highest_NQR_line_MHz": 0.161}, "H4": {"Vzz_1e21_V_per_m2": 2.89, "asymmetry": 0.04, "isotope": "2H", "quadrupole_coupling_size_MHz": 0.2, "highest_NQR_line_MHz": 0.152}, "H5": {"Vzz_1e21_V_per_m2": 2.74, "asymmetry": 0.11, "isotope": "2H", "quadrupole_coupling_size_MHz": 0.189, "highest_NQR_line_MHz": 0.147}, "O1": {"Vzz_1e21_V_per_m2": 21.7, "asymmetry": 0.78, "isotope": "17O", "quadrupole_coupling_size_MHz": 13.4, "highest_NQR_line_MHz": 3.69}, "O2": {"Vzz_1e21_V_per_m2": 21.5, "asymmetry": 0.81, "isotope": "17O", "quadrupole_coupling_size_MHz": 13.3, "highest_NQR_line_MHz": 3.63}, "N1": {"Vzz_1e21_V_per_m2": -7.34, "asymmetry": 0.8, "Vzz_axis": "at 89° to its shortest bond (to C)", "isotope": "14N", "quadrupole_coupling_size_MHz": 3.63, "highest_NQR_line_MHz": 3.45}, "N2": {"Vzz_1e21_V_per_m2": 7.12, "asymmetry": 0.98, "isotope": "14N", "quadrupole_coupling_size_MHz": 3.52, "highest_NQR_line_MHz": 3.5}, "N3": {"Vzz_1e21_V_per_m2": 2.38, "asymmetry": 0.47, "Vzz_axis": "at 31° to its shortest bond (to O)", "isotope": "14N", "quadrupole_coupling_size_MHz": 1.18, "highest_NQR_line_MHz": 1.02}}}, "structure": {"cell": {"a": 3.898, "b": 6.847, "c": 22.744}, "sites": [["C", "4a", 0.0556, 0.1421, 0.1792], ["C", "4a", 0.1726, 0.3907, 0.4461], ["C", "4a", 0.176, 0.8368, 0.1502], ["C", "4a", 0.1614, 0.4368, 0.9616], ["C", "4a", 0.2253, 0.9763, 0.1952], ["C", "4a", 0.2089, 0.3025, 0.9165], ["H", "4a", 0.0338, 0.2835, 0.1995], ["H", "4a", 0.0225, 0.4118, 1.0018], ["H", "4a", 0.1501, 0.251, 0.4671], ["H", "4a", 0.1225, 0.0436, 0.7342], ["H", "4a", 0.1142, 0.156, 0.9099], ["O", "4a", -0.0065, 0.9187, 0.819], ["O", "4a", 0.2898, 0.4382, 0.5971], ["N", "4a", -0.0288, 0.9218, 0.1074], ["N", "4a", 0.0984, 0.608, 0.3749], ["N", "4a", 0.2027, 0.3468, 0.6429]], "relaxed_in": "r²SCAN+rVV10", "starting_structure": "a measured one from the Crystallography Open Database"}, "ground_state": {"method": "r²SCAN+rVV10", "program": "dft", "energy_above_hull_meV_per_atom": 511, "magnetic_order": "none"}, "notes_on_the_results": {"notes": ["By Löwdin's projections, N1's p orbital along the axis of Vzz holds 1.47 electrons, and the two across it 1.13 each on average; N2's p orbital along the axis of Vzz holds 1.03 electrons, and the two across it 1.34 each on average; N3's p orbital along the axis of Vzz holds 0.97 electrons, and the two across it 1.17 each on average. These counts move charge from anions to cations, so they compare only between sites with like neighbours, and to about 0.03 electron. In our tests such counts followed large changes of a gradient, but not always those of about 10%.", "Where the asymmetry is near 1, Vzz's sign and axis say little.", "The remaining notes are on the crystal's structure and ground state.", "Its volume ends 5% smaller than in the measured structure from which it began. The calculation leaves out thermal and zero-point expansion."]}, "run_times": {"this_property": ["r²SCAN+rVV10 single point with electric field gradients (64 atoms, 60 k-points): 23 s on 16 vCPUs (AMD EPYC).", "r²SCAN+rVV10 single point (64 atoms, 60 k-points): 35 s on 16 vCPUs (AMD EPYC).", "Together these used 15 vCPU-minutes."]}}